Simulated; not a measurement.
{"formula": "BaCa2MgSi2O8", "space_group": "P-3", "property": "point defect", "of": {"defect": "Li on Ca's site"}, "method": {"name": "r²SCAN supercell at one k-point, searched from several starting structures in PBEsol, corrected for its size, and set against HSE06's band edges", "program": "VASP 6.6.1, with our DFT code for the band edges and the permittivity, and pydefect 0.10.1 for the correction", "known_error": "Twenty-four acceptors' levels were 0.26 eV from measured ones on average, and mostly too deep, and localised holes were up to 0.8 eV too deep; formation energies were 0.5 eV off for Schottky and Frenkel pairs, nearly all in halides, and a like calculation of neutral oxygen vacancies was 0.8 eV off."}, "notes": ["Charges from +1 to −1 were calculated, in a supercell of 112 atoms whose images lie 10.9 Å apart. There, at one mean-value k-point, away from Γ, VASP relaxed eleven defect structures with PBEsol, and then, with r²SCAN, the best at each charge that the defect held. A relaxation stops, often at its first step in the second functional, once it is predicted to gain under 4 meV more in the first or 8 meV in the second, and that gain is counted. One that runs out of steps may have up to 50 meV left. The size correction (after Kumagai and Oba) uses a static permittivity of 10.2 to 13.8 by axis.", "The remaining notes are on the crystal's structure and ground state.", "The gap in r²SCAN is typically 20 to 30% too narrow, by our tests."], "caution": "Some of these results are doubtful; see the notes after them.", "values": {"host_band_gap_eV": 6.93, "stable_charges": [0, -1], "further_charges_may_be_stable": true, "transition_levels": [{"charges": "0/-1", "above_valence_band_eV": 1.46, "below_conduction_band_eV": 5.48, "kind": "hole localised at the defect"}], "formation_energy_with_fermi_level_at_valence_band_top_eV": {"+1": 2.63, "0": 1.65, "-1": 3.1}, "formation_energy_with_fermi_level_in_mid_gap_eV": -0.37, "growth_for_these_energies": {"favours_the_defect": "most", "chemical_potentials_from_elements_at_0_K_eV": {"Li": -2.92, "Ca": -5.85}, "in_equilibrium_with": ["O₂ gas at 1000 K and 1 bar", "solid Li₂SiO₃ from the Materials Project", "solid Ba₂MgSi₂O₇ from the Materials Project", "solid Li₂MgSiO₄ from the Materials Project"]}, "unpaired_electrons": {"0": 1, "-1": 0}, "capture_of_a_carrier": {"charge_before": 0, "captures": "electron", "zero_phonon_line_eV": 5.48, "relaxation_energy_eV": 1.46, "mean_phonon_energy_meV": 63, "huang_rhys_factor": 23.1, "classical_barrier_to_nonradiative_capture_eV": 2.75, "emission_peak_if_radiative_eV": 4.02, "emission_width_at_300_K_eV": 0.78}}, "structure": {"cell": {"a": 5.425, "c": 6.8}, "sites": [["Ba", "1a", 0, 0, 0], ["Ca", "2d", "1/3", "2/3", 0.3407], ["Mg", "1b", 0, 0, 0.5], ["Si", "2d", "1/3", "2/3", 0.7727], ["O", "2d", "1/3", "2/3", 0.0085], ["O", "6g", 0.1163, 0.3544, 0.6752]], "relaxed_in": "r²SCAN", "starting_structure": "a measured one from the Crystallography Open Database"}, "ground_state": {"method": "r²SCAN", "program": "our DFT code", "energy_above_hull_meV_per_atom": 0, "magnetic_order": "none"}, "notes_on_the_results": {"notes": ["Aligned by the mean electrostatic potential, HSE06's valence-band top lies 0.79 eV below r²SCAN's, and its conduction-band bottom 0.15 eV above r²SCAN's, whose gap is 5.99 eV with the supercell's settings. Unless it is said below, a deep level stays put while those edges move, so its depth changes by that edge's shift.", "At the level (0/−1) the hole is localised on a pair of O that were 3.11 Å apart. Its energy is taken from the orbital that it empties, in the distorted cell with that orbital filled, since r²SCAN would spread it out, and moves with the valence-band top from r²SCAN to HSE06. It isn't known whether the defect can turn positive, since no starting structure put a second hole into the first one's distortion.", "At a charge of −1, it has 3 O at 1.92 to 2.19 Å, where Ca had 7 O at 2.26 to 2.73 Å (of which 4 O are now 2.97 to 3.28 Å away), and lies 0.6 Å off the site. At a charge of 0 the defect has the localised hole. It is shared by two O, which close from 3.11 to 2.50 Å and hold 62% and 26% of its orbital.", "At a charge of 0 the defect can capture an electron from the conduction-band bottom, which frees 5.48 eV. The atoms then move, by 3.9 amu^½ Å in mass-weighted distance, and give 1.46 eV to phonons, so the emission peaks at 4.02 eV. Of that relaxation, 0.34 eV is the correction for the cell's size, mostly for the ions' polarisation beyond it. The motion and its forces are only those within the cell. By the forces that set off that motion, the phonons' mean energy is 63 meV, and so the Huang–Rhys factor is 23. That makes the band 0.72 eV wide at half its height in the cold, and 0.78 eV at 300 K. The two states' parabolas cross 2.8 eV up, which is the classical barrier to capture without light. Any error in HSE06's gap passes into these energies. Stiff modes rule the phonons' mean energy, so the Huang–Rhys factor is a lower bound. In our tests in GaN, this method's emission peaks were 0.15 to 0.9 eV too low.", "By this method a hole also traps itself in the perfect crystal, by 1.03 eV, so no more than the rest of its depth binds it to the defect.", "O₂ is taken as no richer than at 1000 K and 1 bar, and all else is at 0 K. With the Fermi level less than 3.83 eV below the conduction-band bottom its energy is below zero, so it would form until it had pushed the Fermi level back.", "Only the nearest neighbours are listed, so longer bonds may be left out. HSE06 often makes so wide a gap too narrow, by a few tenths of an eV or, in the widest, by over 2 eV, so levels may lie further from one edge or both than is given, and one just inside the true gap may be missed. The edges' error also passes into the formation energies of charged states, and of those with a shallow or localised carrier.", "The remaining notes are on the crystal's structure and ground state.", "Learned potentials relaxed some other structures of this formula and put them higher, and DFT didn't calculate them, so one may still be lower."]}, "run_times": {"this_property": ["Our DFT code, r²SCAN single point (14 atoms, 72 k-points): 8 s on 4 vCPUs (AMD EPYC).", "Our DFT code, HSE06 single point with band energies (14 atoms, 36 k-points, bands at 1 k-point): 34 s on 16 vCPUs (AMD EPYC).", "Our DFT code, r²SCAN single point with band energies (14 atoms, 135 k-points, bands at 4 k-points): 8 s on 4 vCPUs (AMD EPYC).", "Our DFT code, r²SCAN DFPT Γ-point phonons, permittivity and Born charges with their ground state (14 atoms, 72 k-points, further k-points of its own for the field's response): 18 s on 16 vCPUs (AMD EPYC).", "pydefect, finite-size charge corrections, 24 runs: 2 to 6 s each on 4 vCPUs, summing to 79 s.", "Its runs, timed or not, include those on the perfect crystal, and any on an element, but not those behind its hull of competing phases."]}}